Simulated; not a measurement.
{"formula": "CsAuH4", "space_group": "C2/c", "property": "Bader charges", "method": {"name": "r²SCAN, with Bader's analysis of the density", "program": "our DFT code", "known_error": "In our tests on over 100 crystals, our DFT code's and VASP's mean charges of an element differed by 0.01 e in the median, and by about 0.3 e at most, in perchlorates, where our DFT code's match a calculation with all the electrons."}, "notes": ["A Bader charge is not an oxidation state: in a salt it's usually smaller, and in an alloy it also counts how the atoms share the space.", "Our own script averages the atoms' charges, and gives any maximum of the density on a bond between two like atoms of a non-metal or metalloid to those atoms.", "The values leave out spin–orbit coupling.", "The remaining notes are on the crystal's structure and ground state.", "The gap in r²SCAN is typically 20 to 30% too narrow, by our tests."], "values": {"mean_charges_e": {"Cs": 0.85, "Au": 0.08, "H": -0.23}, "mean_basin_volumes_Å3": {"Cs": 40.1, "Au": 31.5, "H": 11.5}}, "structure": {"cell": {"a": 10.352, "b": 5.63, "c": 8.846, "beta": 108.93}, "sites": [["Cs", "4e", 0, 0.213, 0.25], ["Au", "4c", 0.25, 0.25, 0], ["H", "8f", 0.0861, 0.2979, 0.9338], ["H", "8f", 0.2231, 0.0107, 0.0893]], "relaxed_in": "r²SCAN", "starting_structure": "a calculated one, made by putting other elements into a structure from the Materials Project or the Crystallography Open Database and relaxing it with the learned potential PET-OMat"}, "ground_state": {"method": "r²SCAN", "program": "our DFT code", "energy_above_hull_meV_per_atom": 36, "magnetic_order": "none"}, "notes_on_the_results": {"notes": ["The basins leave out 3% of the cell, where the density is under 0.001 electrons per bohr³."]}, "run_times": {"this_property": ["Our DFT code, r²SCAN single point with Bader charges (12 atoms, 192 k-points): 26 s on 4 vCPUs (Intel Xeon)."]}}